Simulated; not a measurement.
{"formula": "Sr5CaTe6", "space_group": "C2/m", "property": "effective masses", "method": {"name": "r²SCAN+rVV10 without spin–orbit coupling or phonons, as the bare bands' conductivity masses, averaged over each edge's carriers at 300 K", "program": "The DFT code and BoltzTraP2 26.3.1", "known_error": "In our tests against HSE06 with spin–orbit coupling, r²SCAN's mean masses were 8% off for the electrons of 12 semiconductors and 13% off for the holes of nine, which were mostly too light."}, "notes": ["The distance to the next band is the least at one k-point, among the states within 0.1 eV of the edge.", "Spin–orbit coupling on its heavy atoms can change the masses markedly.", "Coordinates of k are in the reciprocal axes of the conventional cell.", "The remaining notes are on the crystal's structure and ground state.", "The gap in r²SCAN+rVV10 is typically 20 to 30% too narrow, by our tests.", "With spin–orbit coupling a gap in r²SCAN+rVV10 is usually too narrow, so it needn't be nearer the real one than the gap without."], "values": {"electron_mass_mₑ": 0.36, "electron_density_of_states_mass_mₑ": 0.91, "effective_density_of_conduction_states_at_300_K_per_cm3": 2.2e+19, "conduction_bottom_at": "zone-boundary point k = (0, 1, 0)", "distance_to_the_next_conduction_band_eV": 0.46, "hole_mass_mₑ": 0.65, "hole_density_of_states_mass_mₑ": 1.2, "effective_density_of_valence_states_at_300_K_per_cm3": 3.5e+19, "valence_top_at": "Γ", "distance_to_the_next_valence_band_eV": 0.0}, "structure": {"cell": {"a": 8.102, "b": 14.033, "c": 8.101, "beta": 109.48}, "sites": [["Sr", "2a", 0, 0, 0], ["Sr", "4g", 0, 0.3318, 0], ["Sr", "4h", 0, 0.1662, 0.5], ["Ca", "2d", 0, 0.5, 0.5], ["Te", "4i", 0.2561, 0, 0.7462], ["Te", "8j", 0.2449, 0.3368, 0.7455]], "relaxed_in": "r²SCAN+rVV10", "starting_structure": "a calculated one from the Alexandria database"}, "ground_state": {"method": "r²SCAN+rVV10", "program": "dft", "energy_above_hull_meV_per_atom": 6, "magnetic_order": "none"}, "notes_on_the_results": {"notes": ["Three bands meet at the valence top."]}, "run_times": {"this_property": ["r²SCAN+rVV10 single point with band energies, 6 runs (12 atoms, 3×3×3 k-mesh): from 8 s (bands at 39 k-points) to 40 s (bands at 265 k-points) on 16 vCPUs (AMD EPYC), summing to 2.8 min.", "BoltzTraP2, band interpolation and Boltzmann transport (12 atoms, 5 bands, 797 irreducible k-points): 38 s on 4 vCPUs (AMD EPYC).", "Together these used 47 vCPU-minutes."]}}